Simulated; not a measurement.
{"formula": "Sr3Ir2Sb3", "space_group": "Cmcm", "property": "relaxed structure and formation energy", "method": {"name": "r²SCAN+rVV10", "program": "dft"}, "notes": ["A learned potential took the relaxation's first steps, and DFT finished it. No distortion of lower symmetry was looked for, except any that an order of spins or orbitals brings, so the crystal may be unstable against one.", "The values with spin–orbit coupling rest on a further run, with no atom moved. All the others leave it out.", "The hull is built from a list of measured and predicted phases of these elements, in the same method. Most of those were relaxed by a learned potential and then loosely by DFT, which in a few left the potential's cell as it was.", "In our tests the cohesive energies of 22 transition metals missed by 0.4 eV per atom on average, and a compound carries its elements' errors in proportion.", "The states at the Fermi level are averaged over about 0.1 eV.", "A label such as Sr1 counts that element's sites, in the structure's order.", "The formation energy is relative to fcc Sr (ferromagnetic in r²SCAN+rVV10, unlike the real metal; the moments lower that metal by about 8 meV per Sr atom), fcc Ir and rhombohedral Sb.", "Our list of phases has no other structure of this formula, so none was compared."], "values": {"formation_energy_eV_per_atom": -0.808, "energy_above_hull_meV_per_atom": 87, "cohesive_energy_eV_per_atom": 4.48, "band_gap_eV": 0.0, "states_at_fermi_level_per_eV_per_atom": 0.54, "unenhanced_sommerfeld_coefficient_mJ_per_K2_per_mol_of_atoms": 1.28, "density_g_per_cm3": 8.0, "volume_Å3_per_atom": 26.26, "magnetic_order": "none", "formation_energy_with_spin_orbit_eV_per_atom": -0.799, "band_gap_with_spin_orbit_eV": 0.0, "states_at_fermi_level_with_spin_orbit_per_eV_per_atom": 0.55, "dimensions_of_bonding": 3, "is_polar": false, "nearest_neighbours_Å": {"Ir–Sb": 2.63, "Sr–Sb": 3.26, "Sr–Ir": 3.32}, "neighbours": {"Sr1": "5 Sb (2 at 3.26, 2 at 3.34 and 1 at 3.53 Å), 4 Ir at 3.37 Å and 6 Sr (2 at 4.01 and 4 at 4.04 Å)", "Sr2": "4 Ir (1 at 3.32, 2 at 3.41 and 1 at 3.66 Å), 7 Sb at 3.34 to 3.65 Å and 4 Sr (1 at 3.81, 1 at 4.01 and 2 at 4.04 Å)", "Ir": "4 Sb (2 at 2.63, 1 at 2.72 and 1 at 2.73 Å) and 6 Sr at 3.32 to 3.66 Å", "Sb1": "2 Ir at 2.73 Å (116° apart) and 7 Sr (2 at 3.26, 4 at 3.36 and 1 at 3.53 Å)", "Sb2": "3 Ir (2 at 2.63 and 1 at 2.72 Å), 6 Sr (3 at 3.34, 1 at 3.43 and 2 at 3.65 Å) and 3 Sb (2 at 3.51 and 1 at 3.62 Å)"}, "lowest_mixture_of_other_formulas": [{"formula": "Sr5Sb4", "space_group": "Cmce", "share_of_atoms": 0.675, "formation_energy_eV_per_atom": -1.254, "structure_is_by_analogy": true}, {"formula": "Ir", "share_of_atoms": 0.212}, {"formula": "IrSb2", "space_group": "P2_1/c", "share_of_atoms": 0.113, "formation_energy_eV_per_atom": -0.43, "structure_is_from": "the Materials Project"}], "energy_above_that_mixture_meV_per_atom": 87}, "structure": {"cell": {"a": 4.619, "b": 11.652, "c": 15.614}, "sites": [["Sr", "4c", 0, 0.1385, 0.25], ["Sr", "8f", 0, 0.4259, 0.1088], ["Ir", "8f", 0, 0.2894, 0.6022], ["Sb", "4c", 0, 0.8354, 0.25], ["Sb", "8f", 0, 0.1476, 0.0361]], "relaxed_in": "r²SCAN+rVV10", "before_relaxation": {"source": "a calculated one from the Alexandria database", "space_group": "Cmcm", "cell": {"a": 4.663, "b": 11.741, "c": 15.797}, "sites": [["Sr", "4c", 0, 0.1384, 0.25], ["Sr", "8f", 0, 0.4256, 0.109], ["Ir", "8f", 0, 0.2891, 0.6027], ["Sb", "4c", 0, 0.8349, 0.25], ["Sb", "8f", 0, 0.1481, 0.036]]}}, "notes_on_the_results": {"notes": ["No lower state came from starting with parallel or opposed spins."], "on_the_method": {"known_error": "On compounds with a large volume per atom in our tests, it missed measured formation enthalpies by 0.06 eV per atom and volumes by 1.7% on average. Its competing phases and elements may have used any of our builds. Put on one zero, their energies agreed within 0.13 meV per atom in nine of ten, but about one magnetic run in fifty ended in another state."}}, "run_times": {"relaxation_and_ground_state": ["The learned potential PET-MAD, first guess at the structure, which DFT may not use (16 atoms): 12 s on 4 vCPUs (AMD EPYC).", "r²SCAN+rVV10 single point (16 atoms, 24 k-points, spin-polarised): 31 s on 4 vCPUs (Intel Xeon).", "r²SCAN+rVV10 single point, 9 runs: from 13 s (16 atoms, 96 k-points, spin-polarised, light settings) to 35 s (32 atoms, 48 k-points, spin-polarised, light settings) on 16 vCPUs, summing to 3.2 min.", "r²SCAN+rVV10 relaxation (16 atoms, 96 k-points, 6 steps): 21 s on 16 vCPUs (Intel Xeon).", "r²SCAN+rVV10 single point with band energies (16 atoms, 120 k-points, bands at 112 k-points): 36 s on 16 vCPUs (Intel Xeon).", "r²SCAN+rVV10 single point with density of states (16 atoms, 54 k-points, 432-point k-mesh for the density of states): 20 s on 16 vCPUs (Intel Xeon).", "r²SCAN+rVV10+SOC single point with density of states (16 atoms, 54 k-points, 432-point k-mesh for the density of states): 65 s on 16 vCPUs (Intel Xeon).", "Together these used 93 vCPU-minutes."]}}